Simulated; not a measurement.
{"formula": "BiNi2Te2", "space_group": "P6_3/mmc", "property": "Bader charges", "method": {"name": "r²SCAN+rVV10, with Bader's analysis of the density", "program": "our DFT code", "known_error": "In our tests on over 100 crystals, our DFT code's and VASP's mean charges of an element differed by 0.01 e in the median, and by about 0.3 e at most, in perchlorates, where our DFT code's match a calculation with all the electrons."}, "notes": ["A Bader charge is not an oxidation state: in a salt it's usually smaller, and in an alloy it also counts how the atoms share the space.", "Our own script averages the atoms' charges, and gives any maximum of the density on a bond between two like atoms of a non-metal or metalloid to those atoms.", "Electrons between the atoms, as in an electride, count as an atom's unless the density has a maximum there.", "The values leave out spin–orbit coupling."], "structure": {"cell": {"a": 3.965, "c": 15.99}, "sites": [["Bi", "2c", "1/3", "2/3", 0.25], ["Ni", "4e", 0, 0, 0.1617], ["Te", "4f", "1/3", "2/3", 0.5906]], "relaxed_in": "r²SCAN+rVV10", "starting_structure": "a calculated one, made by putting other elements into a structure from the Materials Project or the Crystallography Open Database and relaxing it with the learned potential PET-OMat"}, "values": {"mean_charges_e": {"Bi": 0.4, "Ni": -0.07, "Te": -0.13}, "mean_basin_volumes_Å3": {"Bi": 22.2, "Ni": 13.3, "Te": 30.0}}, "ground_state": {"method": "r²SCAN+rVV10", "program": "our DFT code", "energy_above_hull_meV_per_atom": 10, "magnetic_order": "none"}, "run_times": {"this_property": ["Our DFT code, r²SCAN+rVV10 single point with Bader charges (10 atoms, 588 k-points): 42 s on 4 vCPUs (AMD EPYC)."]}}